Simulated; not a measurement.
{"formula": "K3Nb(O2)4", "space_group": "I-42m", "property": "infrared spectrum", "method": {"name": "r²SCAN, from the harmonic vibrations at Γ and the Born charges", "program": "dft", "known_error": "In our tests of r²SCAN on 200 measured infrared and Raman lines of 41 crystals, half of the frequencies were within 1.6% and nine in ten within 7%, soft ones worst, but no intensity was compared with a measurement."}, "notes": ["By symmetry, the optical modes are 4A1 + 3B1, seen in Raman spectra alone; 6B2 + 9E, seen in both Raman and infrared spectra; and 2A2, seen in neither.", "Only a few kinds of bond are examined in naming a mode's motion, so it may also stretch others.", "The lines are at their harmonic, transverse frequencies. Stability away from Γ wasn't calculated. Intensities are areas, averaged over directions and for a mole of the formula as it's written. A relative one has the largest as 100, and is null where symmetry forbids the line. Brackets give the direction of the field that is absorbed. Only the main shares of the kinetic energy are given.", "The remaining notes are on the crystal's structure and ground state.", "In a wide-gap oxide of Ti, V, Nb, Ta, Mo or W, the gap in r²SCAN is typically 0 to 15% below the measured edge of absorption, by our tests."], "values": {"infrared_active_lines": 15, "strongest_line_cm-1": 534, "its_intensity_km_per_mol": 850, "total_intensity_km_per_mol": 2724, "highest_polar_longitudinal_frequency_cm-1": 896, "lines": [{"frequency_cm-1": 44, "symmetry": "B2 (∥ c)", "relative_intensity": 11, "raman_active": true, "kinetic_energy": "K 78%"}, {"frequency_cm-1": 85, "symmetry": "E (⊥ c)", "relative_intensity": 1, "raman_active": true, "kinetic_energy": "O 60%, K 39%"}, {"frequency_cm-1": 89, "symmetry": "B1", "relative_intensity": null, "raman_active": true, "kinetic_energy": "K 99%"}, {"frequency_cm-1": 92, "symmetry": "A2", "relative_intensity": null, "raman_active": false, "kinetic_energy": "O 100%", "motion": "shifts O₂ groups"}, {"frequency_cm-1": 134, "symmetry": "B2 (∥ c)", "relative_intensity": 11, "raman_active": true, "kinetic_energy": "K 87%"}, {"frequency_cm-1": 136, "symmetry": "E (⊥ c)", "relative_intensity": 14, "raman_active": true, "kinetic_energy": "K 89%"}, {"frequency_cm-1": 148, "symmetry": "E (⊥ c)", "relative_intensity": 32, "raman_active": true, "kinetic_energy": "K 55%, O 42%"}, {"frequency_cm-1": 174, "symmetry": "E (⊥ c)", "relative_intensity": 0, "raman_active": true, "kinetic_energy": "K 61%, O 39%"}, {"frequency_cm-1": 202, "symmetry": "A1", "relative_intensity": null, "raman_active": true, "kinetic_energy": "O 100%", "motion": "shifts O₂ groups"}, {"frequency_cm-1": 212, "symmetry": "E (⊥ c)", "relative_intensity": 0, "raman_active": true, "kinetic_energy": "O 64%, Nb 25%"}, {"frequency_cm-1": 250, "symmetry": "A2", "relative_intensity": null, "raman_active": false, "kinetic_energy": "O 100%", "motion": "turns O₂ groups"}, {"frequency_cm-1": 260, "symmetry": "B2 (∥ c)", "relative_intensity": 4, "raman_active": true, "kinetic_energy": "O 73%, Nb 26%"}, {"frequency_cm-1": 266, "symmetry": "B1", "relative_intensity": null, "raman_active": true, "kinetic_energy": "O 100%", "motion": "shifts O₂ groups"}, {"frequency_cm-1": 303, "symmetry": "E (⊥ c)", "relative_intensity": 11, "raman_active": true, "kinetic_energy": "O 88%"}, {"frequency_cm-1": 313, "symmetry": "B1", "relative_intensity": null, "raman_active": true, "kinetic_energy": "O 99%", "motion": "turns O₂ groups"}, {"frequency_cm-1": 417, "symmetry": "E (⊥ c)", "relative_intensity": 51, "raman_active": true, "kinetic_energy": "O 91%", "motion": "turns O₂ groups"}, {"frequency_cm-1": 454, "symmetry": "B2 (∥ c)", "relative_intensity": 2, "raman_active": true, "kinetic_energy": "O 99%", "motion": "shifts O₂ groups"}, {"frequency_cm-1": 522, "symmetry": "A1", "relative_intensity": null, "raman_active": true, "kinetic_energy": "O 100%", "motion": "stretches Nb–O"}, {"frequency_cm-1": 534, "symmetry": "E (⊥ c)", "relative_intensity": 100, "raman_active": true, "kinetic_energy": "O 72%, Nb 28%", "motion": "stretches Nb–O"}, {"frequency_cm-1": 546, "symmetry": "A1", "relative_intensity": null, "raman_active": true, "kinetic_energy": "O 100%", "motion": "shifts O₂ groups"}, {"frequency_cm-1": 582, "symmetry": "B2 (∥ c)", "relative_intensity": 46, "raman_active": true, "kinetic_energy": "O 67%, Nb 33%", "motion": "stretches Nb–O"}, {"frequency_cm-1": 885, "symmetry": "E (⊥ c)", "relative_intensity": 25, "raman_active": true, "kinetic_energy": "O 99%", "motion": "stretches O–O"}, {"frequency_cm-1": 889, "symmetry": "B2 (∥ c)", "relative_intensity": 12, "raman_active": true, "kinetic_energy": "O 100%", "motion": "stretches O–O"}, {"frequency_cm-1": 911, "symmetry": "A1", "relative_intensity": null, "raman_active": true, "kinetic_energy": "O 100%", "motion": "stretches O–O"}]}, "structure": {"cell": {"a": 6.814, "c": 7.749}, "sites": [["K", "2a", 0, 0, 0], ["K", "4d", 0, 0.5, 0.25], ["Nb", "2b", 0, 0, 0.5], ["O", "8i", 0.1402, 0.1402, 0.309], ["O", "8i", 0.2127, 0.2127, 0.478]], "relaxed_in": "r²SCAN", "starting_structure": "a calculated one from the Materials Project"}, "measured": ["The measured highest Raman-active phonon that isn't an LO mode is 840 cm⁻¹, at room temperature, by Raman scattering, on a powder (Haxhillazi, thesis, 2003).", "A measured frequency includes anharmonicity, which a harmonic one leaves out, and a mode that the measurement doesn't see can lie higher."], "ground_state": {"method": "r²SCAN", "program": "dft", "energy_above_hull_meV_per_atom": 95, "magnetic_order": "none"}, "notes_on_the_results": {"notes": ["The Born charges, as means over directions and each element's atoms, are 1.27 for K, 3.96 for Nb and −0.97 for O. A line's dipole needn't follow from the mean Born charges, since their principal values run from −1.85 to −0.37 for O."]}, "run_times": {"this_property": ["r²SCAN DFPT Γ-point phonons, permittivity and Born charges with their ground state (12 atoms, 75 k-points, further k-points of its own for the field's response): 23 s on 16 vCPUs (AMD EPYC)."]}}